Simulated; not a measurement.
{"formula": "Si2BAs", "space_group": "I-42d", "property": "lattice thermal conductivity", "of": {"temperature_K": 300}, "method": {"name": "the phonons' Boltzmann equation with three-phonon, four-phonon and isotope scattering, and wave-like tunnelling between branches, on forces from r²SCAN", "program": "The DFT code, phono3py 4.13 and FourPhonon 1.3, with our own scripts for the force constants", "known_error": "In our test of r²SCAN near 300 K on 44 crystals that are bonded in three dimensions, it lay typically 13% above single crystals' measured values and 50% above polycrystals', and one in ten was off by a factor of 2."}, "notes": ["The crystal is taken as perfectly ordered, and any mixing of its elements on one kind of site, as in a solid solution, would usually lower the conductivity, and greatly if their masses differ widely.", "The conductivity is a mean over directions, for the perfect lattice as it is at 0 K, whether or not that survives to this temperature.", "The force constants were fitted to the forces in 140 randomly displaced supercells, without the long-range forces of Born charges, for which the crystal's gap in r²SCAN is too narrow.", "The strongest bonds set the cubic forces' share, which says little of a loosely held atom.", "The carriers' medians are weighted by the heat that each mode carries, and that of the free path needn't be the product of the other two. These medians follow whichever modes still carry the heat, so more scattering can raise them.", "Branches are counted from the lowest at each wavevector.", "The phonons' mesh has 1,210 wavevectors, and a listed mode's share of the heat is that of all its equivalent wavevectors together. The modes nearest Γ also stand for the longer waves that the mesh misses, so their shares, and those of the lowest frequencies, depend on the mesh.", "The grains' walls are taken to scatter every phonon. The values by axis within one grain have the bulk crystal's tunnelling.", "Wavevectors q are in the reciprocal axes of the conventional cell."], "caution": "The crystal's structure or ground state is in some doubt; see the notes after the results.", "structure": {"cell": {"a": 5.085, "c": 10.043}, "sites": [["Si", "8d", 0.188, 0.25, 0.125], ["B", "4a", 0, 0, 0], ["As", "4b", 0, 0, 0.5]], "relaxed_in": "r²SCAN", "starting_structure": "a calculated one from the Alexandria database"}, "values": {"conductivity_W_per_m_K": 89, "conductivity_by_axis_W_per_m_K": {"a": 90, "b": 90, "c": 87}, "isotopically_pure_conductivity_W_per_m_K": 91, "conductivity_in_100_nm_grains_W_per_m_K": 22, "conductivity_by_axis_within_one_100_nm_grain_W_per_m_K": {"a": 23, "b": 23, "c": 19}, "frequency_below_which_heat_is_carried_in_100_nm_grains_cm-1": {"50%": 129, "90%": 271}, "percent_of_heat_by_the_lowest_three_branches_in_100_nm_grains": 63, "lattice_thermal_diffusivity_mm2_per_s": 47, "isochoric_heat_capacity_MJ_per_m3_K": 1.9, "heat_carriers": {"median_free_path_nm": 420, "median_speed_km_per_s": 4.2, "median_lifetime_ps": 82, "percent_of_heat_capacity_that_carries_half_the_heat": 1.2}, "frequency_below_which_heat_is_carried_cm-1": {"50%": 91, "90%": 159}, "percent_of_heat_by_frequency_cm-1": {"0 to 40": 13, "40 to 60": 16, "60 to 80": 16, "80 to 100": 13, "100 to 120": 15, "120 to 140": 12, "140 to 160": 6, "160 to 180": 4, "180 to 200": 1, "over 200": 5}, "percent_of_heat_by_branch": {"1": 38, "2": 22, "3": 27, "4": 3, "5": 3, "6": 3, "7 to 24": 5}, "modes_that_carry_the_most_heat": [{"branch": 3, "at": "q = (1/11, 0, 0)", "equivalent_wavevectors": 4, "frequency_cm-1": 45, "speed_km_per_s": 7.5, "lifetime_ps": 710, "percent_of_heat": 8.2}, {"branch": 1, "at": "q = (1/11, 0, 1/5)", "equivalent_wavevectors": 8, "frequency_cm-1": 39, "speed_km_per_s": 4.2, "lifetime_ps": 1000, "percent_of_heat": 7.3}, {"branch": 3, "at": "q = (0, 0, 1/5)", "equivalent_wavevectors": 2, "frequency_cm-1": 48, "speed_km_per_s": 7.2, "lifetime_ps": 620, "percent_of_heat": 3.8}, {"branch": 1, "at": "q = (1/11, 1/11, 0)", "equivalent_wavevectors": 4, "frequency_cm-1": 37, "speed_km_per_s": 4.3, "lifetime_ps": 930, "percent_of_heat": 3.2}, {"branch": 3, "at": "q = (1/11, 0, 1/5)", "equivalent_wavevectors": 8, "frequency_cm-1": 71, "speed_km_per_s": 7.5, "lifetime_ps": 76, "percent_of_heat": 1.6}, {"branch": 1, "at": "q = (2/11, 1/11, 1/5)", "equivalent_wavevectors": 16, "frequency_cm-1": 68, "speed_km_per_s": 4.4, "lifetime_ps": 150, "percent_of_heat": 1.6}, {"branch": 3, "at": "q = (1/11, 1/11, 1/5)", "equivalent_wavevectors": 8, "frequency_cm-1": 89, "speed_km_per_s": 7.7, "lifetime_ps": 74, "percent_of_heat": 1.5}, {"branch": 1, "at": "q = (2/11, 1/11, 2/5)", "equivalent_wavevectors": 16, "frequency_cm-1": 78, "speed_km_per_s": 3.5, "lifetime_ps": 220, "percent_of_heat": 1.4}], "heat_capacity_weighted_anharmonic_linewidth_percent_of_frequency": 0.19, "cubic_forces_at_classical_thermal_displacements_percent_of_harmonic": 13, "four_phonon_percent_of_heat_carrying_phonons_scattering": 4, "tunnelling_percent_of_conductivity": 0}, "ground_state": {"method": "r²SCAN", "program": "dft", "energy_above_hull_meV_per_atom": 20, "magnetic_order": "none"}, "notes_on_the_results": {"notes": ["The conductivity would be 5% higher without four-phonon scattering, and unchanged in the relaxation-time approximation.", "Our own correction for the longest sound waves, which phono3py's mesh samples poorly, gives 12% of the conductivity.", "By the fitted force constants, the lowest optical mode at Γ is 158 cm⁻¹, moving the atoms mostly perpendicular to c, with 72% of its kinetic energy on As and 26% on Si; and the lowest mode of the waves that double the cell, at q = (1/2, 1/2, 0), is 124 cm⁻¹, with 68% of its kinetic energy on As and 28% on Si.", "A separate calculation of its harmonic spectrum, by frozen waves, found no imaginary mode at its own wavevectors.", "The remaining notes are on the crystal's structure and ground state.", "In r²SCAN, a gap as narrow as this crystal's is often half the real one, or less."]}, "run_times": {"this_property": ["Drawing of randomly displaced supercells: 2 s on 4 vCPUs (Intel Xeon).", "r²SCAN single point, 144 runs: from 7 s (24 atoms, 48 k-points) to 34 s (40 atoms, 72 k-points) on 16 vCPUs (AMD EPYC), summing to 36 min.", "phono3py and FourPhonon, phonon Boltzmann transport with three-phonon scattering and randomly sampled four-phonon processes, after a fit of force constants to given forces (8 atoms, 1,210 three-phonon q-points): 2.6 min on 16 vCPUs (AMD EPYC).", "Together these used 10 vCPU-hours."]}}